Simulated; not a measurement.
{"formula": "Mg2MnPt3", "space_group": "Cmmm", "property": "orbital make-up of the electronic states", "method": {"name": "r²SCAN, with Löwdin's projections of the states", "program": "our DFT code", "known_error": "In our tests on 61 crystals, our DFT code and VASP agreed within 0.05 eV on a centre and 1 point on a share nine times in ten, but another choice of orbitals often changes a share by 10 to 60% of itself, and typically moves a centre by 0.1 eV, or by 0.3 for an early metal's d and 0.7 for a metal's p."}, "notes": ["Our DFT code projects the states on free atoms' orbitals, made orthogonal by Löwdin's method, and our own script averages over energy, so counts and shares are approximate.", "A shell's centre is the mean energy of the middle 80% of its filled states, over all its element's atoms, and its marks are the means around their 10% and 90% points. Its count includes its share of the bonds, so a formally empty shell has one too.", "Energies are from the Fermi level, and states are counted down to −12 eV. A shell may have gaps between its marks, so its centre is a mean and needn't be a level. Weight in a distant band can pull a mark far out, and the centre too.", "Densities of states are of both spins, and are converged to about 5%, except beside narrow peaks and in dips. Those at the Fermi level are averaged over about 0.1 eV, so beside a steep edge they take in its tail.", "These states are calculated without spin–orbit coupling, which would split Pt 5d.", "The remaining notes are on the crystal's structure and ground state.", "r²SCAN can give a metal moments that are too large, or that the real one lacks, and can choose the wrong order."], "caution": "Some of these results are doubtful; see the notes after them.", "structure": {"cell": {"a": 4.15, "b": 12.466, "c": 7.077}, "sites": [["Mg", "2a", 0, 0, 0], ["Mg", "2d", 0, 0, 0.5], ["Mg", "4i", 0, 0.3336, 0], ["Mn", "4j", 0, 0.3308, 0.5], ["Pt", "4l", 0, 0.5, 0.2539], ["Pt", "8n", 0, 0.1674, 0.2531]], "relaxed_in": "r²SCAN", "starting_structure": "a calculated one from the Alexandria database"}, "values": {"filled_shells": {"Mn 3d": {"electrons_per_atom": 5.5, "centre_eV": -3.28, "lower_mark_eV": -5.2, "upper_mark_eV": -1.4}, "Pt 5d": {"electrons_per_atom": 9.3, "centre_eV": -3.42, "lower_mark_eV": -5.2, "upper_mark_eV": -1.7}}, "states_at_the_fermi_level_per_eV_per_atom": 0.22, "mean_states_per_eV_per_atom_in_ranges_from_the_fermi_level": {"−1.5 to 0 eV": 0.42, "−0.3 to 0 eV": 0.25, "0 to 0.3 eV": 0.21, "0 to 1.5 eV": 0.34}, "shares_at_the_fermi_level_percent": {"Pt 5d": 26, "Mn 3d": 14, "the rest": 60}, "states_at_the_fermi_level_per_eV_per_atom_of_its_element": {"Mn 3d": 0.18, "Pt 5d": 0.12}}, "ground_state": {"method": "r²SCAN", "program": "our DFT code", "energy_above_hull_meV_per_atom": 18, "magnetic_order": "antiferromagnetic"}, "notes_on_the_results": {"notes": ["Within 1.5 eV of the Fermi level the density of states, per eV and atom and averaged over about 0.1 eV, is highest (0.90) at the lower end of that range. Within 1.5 eV of the Fermi level it is lowest (0.21) at +0.20 eV.", "The rest of the states lies in shells that aren't named, such as most elements' outer s, or in no orbital, as between the atoms. At the Fermi level it is so large that the named shells are a poor description. Most metals' empty p shells aren't projected on, so their neighbours' counts and shares take in part of that weight."]}, "run_times": {"this_property": ["Our DFT code, r²SCAN single point with density of states (24 atoms, 135 k-points, 960-point k-mesh for the density of states, spin-polarised): 2.5 min on 16 vCPUs (AMD EPYC)."]}}